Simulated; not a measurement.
{"formula": "Pd5S2", "space_group": "C2/c", "property": "plasma frequency and Fermi velocity", "method": {"name": "r²SCAN", "program": "The DFT code and BoltzTraP2 26.3.1", "known_error": "In our tests on 28 metals, its plasma frequencies missed the measured ones by 13% in the median and were mostly too high, most of all in the magnets Fe and FeSn, at 1.7 and 2.6 times the measured."}, "notes": ["BoltzTraP2 interpolated the bands from 16501 irreducible k-points. The sums over the Fermi surface are at 300 K, without spin–orbit coupling. The plasma frequency is Drude's, unscreened. All electrons are taken to have one mean free path λ, which isn't calculated. Correlations that make electrons heavier are left out."], "values": {"plasma_frequency_eV": 2.62, "rms_fermi_velocity_1e5_m_per_s": 2.73, "resistivity_times_mean_free_path_1e-16_ohm_m2": 21.4, "lowest_plasma_frequency_eV": 2.2, "highest_plasma_frequency_eV": 2.94, "resistivity_times_mean_free_path_along_best_axis_1e-16_ohm_m2": 17.2, "resistivity_times_mean_free_path_along_worst_axis_1e-16_ohm_m2": 29.2}, "structure": {"cell": {"a": 13.492, "b": 5.828, "c": 5.487, "beta": 98.43}, "sites": [["Pd", "4e", 0, 0.137, 0.25], ["Pd", "8f", 0.0995, 0.4424, 0.9295], ["Pd", "8f", 0.2196, 0.1331, 0.2648], ["S", "8f", 0.1183, 0.1838, 0.6163]], "relaxed_in": "r²SCAN", "starting_structure": "a calculated one from the Alexandria database"}, "ground_state": {"method": "r²SCAN", "program": "dft", "energy_above_hull_meV_per_atom": 59, "magnetic_order": "none"}, "notes_on_the_results": {"notes": ["The plasma frequency is 2.94 eV at 22° from the normal to the ab plane, 2.68 along b and 2.20 along [10−1], with a root mean square of 2.62. On their own k-mesh, these sums have 0.54 states per eV and atom at the Fermi level.", "The resistivity times λ is 17.2 × 10⁻¹⁶ Ω m² at 20° from the normal to the ab plane, 20.9 along b and 29.2 at 20° from a, with a harmonic mean of 21.4."]}, "run_times": {"this_property": ["r²SCAN single point with band energies, 38 runs (14 atoms, 216 k-points): from 19 s (bands at 112 k-points) to 85 s (bands at 672 k-points) on 16 vCPUs (AMD EPYC), summing to 25 min.", "BoltzTraP2, band interpolation and Boltzmann transport, 4 runs (14 atoms, 7 bands): from 2 s (268 irreducible k-points) to 16 s (2,014 irreducible k-points) on 4 vCPUs (AMD EPYC), summing to 26 s.", "BoltzTraP2, band interpolation and Boltzmann transport, 2 runs (14 atoms, 7 bands): 97 s (5,888 irreducible k-points) and 12 min (16,501 irreducible k-points) on 32 vCPUs (AMD EPYC).", "Together these used 14 vCPU-hours."]}}